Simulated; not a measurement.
{"formula": "MgCdSe2", "space_group": "Pc", "property": "relaxed structure and formation energy", "method": {"name": "r²SCAN+rVV10", "program": "dft"}, "notes": ["A learned potential took the relaxation's first steps, and DFT finished it. No distortion of lower symmetry was looked for, except any that an order of spins or orbitals brings, so the crystal may be unstable against one.", "The hull is built from a list of measured and predicted phases of these elements, in the same method. Most of those were relaxed by a learned potential and then loosely by DFT, which in a few left the potential's cell as it was.", "A label such as Se1 counts that element's sites, in the structure's order.", "The formation energy is relative to hcp Mg, hcp Cd and trigonal Se.", "The gap in r²SCAN+rVV10 is typically 20 to 30% too narrow, by our tests."], "values": {"formation_energy_eV_per_atom": -1.032, "energy_above_hull_meV_per_atom": 67, "cohesive_energy_eV_per_atom": 3.17, "band_gap_eV": 1.81, "gap_is_direct": true, "least_direct_gap_eV": 1.81, "density_g_per_cm3": 4.71, "volume_Å3_per_atom": 25.98, "magnetic_order": "none", "dimensions_of_bonding": 3, "is_polar": true, "nearest_neighbours_Å": {"Mg–Se": 2.56, "Cd–Se": 2.64}, "neighbours": {"Mg": "4 Se at 2.56 to 2.61 Å [MgSe₄, with angles of 93 to 132°]", "Cd": "4 Se at 2.64 to 2.69 Å [CdSe₄, with angles of 98 to 121°]", "Se1": "3 Mg (1 at 2.56, 1 at 2.57 and 1 at 2.59 Å) and 1 Cd at 2.64 Å", "Se2": "1 Mg at 2.61 Å and 3 Cd (1 at 2.65, 1 at 2.66 and 1 at 2.69 Å)"}, "shortest_distances_of_other_pairs_Å": {"Mg–Cd": 3.71, "Cd–Cd": 3.94}, "lowest_mixture_of_other_formulas": [{"formula": "CdSe", "space_group": "P6_3mc", "share_of_atoms": 0.5, "formation_energy_eV_per_atom": -0.726, "structure_is_from": "the Materials Project"}, {"formula": "MgSe", "space_group": "Fm-3m", "share_of_atoms": 0.5, "formation_energy_eV_per_atom": -1.473, "structure_is_from": "the Materials Project"}], "energy_above_that_mixture_meV_per_atom": 67}, "structure": {"cell": {"a": 4.043, "b": 7.609, "c": 7.415, "beta": 114.36}, "sites": [["Mg", "2a", 0, 0.1234, 0], ["Cd", "2a", 0.3082, 0.4122, 0.5882], ["Se", "2a", 0.3244, 0.108, 0.7641], ["Se", "2a", 0.8997, 0.382, 0.2037]], "relaxed_in": "r²SCAN+rVV10", "before_relaxation": {"source": "a calculated one from the Alexandria database", "space_group": "Pc", "cell": {"a": 4.101, "b": 7.725, "c": 7.538, "beta": 114.84}, "sites": [["Mg", "2a", 0, 0.124, 0], ["Cd", "2a", 0.2961, 0.4114, 0.5885], ["Se", "2a", 0.3217, 0.1075, 0.7655], ["Se", "2a", 0.8942, 0.382, 0.2021]]}}, "notes_on_the_results": {"notes": ["Through its 4 Se, Mg shares corners with 6 Mg (Mg–Se–Mg 103 to 128°) and 6 Cd. Through its 4 Se, Cd shares corners with 6 Mg and 6 Cd (Cd–Se–Cd 96 to 112°).", "Another structure of this formula, one built by analogy in space group P-4m2, lies 53 meV per atom below the crystal. That structure has a formation energy of −1.086 eV per atom and 27.1 Å³ per atom, and is listed with 4 atoms in its primitive cell. On its own mesh of k-points, that structure's gap is 2.0 eV in r²SCAN+rVV10.", "No moments survive from a start with parallel spins.", "The band gap is direct, at Γ."], "on_the_method": {"known_error": "On compounds with a large volume per atom in our tests, it missed measured formation enthalpies by 0.06 eV per atom and volumes by 1.7% on average. Its competing phases and elements may have used any of our builds. Put on one zero, their energies agreed within 0.13 meV per atom in nine of ten, but about one magnetic run in fifty ended in another state."}}, "run_times": {"relaxation_and_ground_state": ["The learned potential PET-MAD, first guess at the structure, which DFT may not use (8 atoms): 11 s on 4 vCPUs (AMD EPYC).", "r²SCAN+rVV10 single point, 2 runs (8 atoms): 20 s (54 k-points, spin-polarised) and 26 s (200 k-points) on 4 vCPUs (AMD EPYC).", "r²SCAN+rVV10 relaxation (8 atoms, 54 k-points, 5 steps): 9 s on 16 vCPUs (AMD EPYC).", "r²SCAN+rVV10 single point with band energies (8 atoms, 54 k-points, bands at 102 k-points): 11 s on 16 vCPUs (AMD EPYC).", "r²SCAN+rVV10 single point with band energies, 2 runs (8 atoms, 54 k-points): 11 s (bands at 9 k-points) and 12 s (bands at 5 k-points) on 4 vCPUs (AMD EPYC).", "Together these used 11 vCPU-minutes."]}}